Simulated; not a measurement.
{"fragment": "Ir(C2H4)2(acac)", "formula": "IrC9H15O2", "covered_by": "B*, 37 in the cell, or 23.0 a nm²", "abbreviations": {"acac": "acetylacetonate, C5H7O2"}, "face": "Ir(111)", "about": "Part of a network of reactions for the thermal atomic layer deposition of Ir on itself. The slab was cut from the crystal at rev-vdW-DF2's lattice (a = 3.859 Å), and is 11.1 Å thick, with its lowest 67% of atoms held. In rev-vdW-DF2's tests of this slab with Cl, CO and an adatom, a finer k-mesh than the energies' moved an energy of adsorption by up to 0.02 eV (1.0%), a wider cell (where the site was the same) by 0.05 eV (2.3%), and more held layers by 0.06 eV (2.9%), where the percentages are of those energies' mean size.", "method": "Plane-wave PAW DFT in our DFT code. rev-vdW-DF2 made the structures and vibrations, from starts that learned potentials proposed, and r²SCAN+rVV10, optB88-vdW and RPBE are single points on those structures. optB88-vdW is close kin to rev-vdW-DF2, so their agreement shows little. RPBE has no dispersion, so it binds large fragments too weakly, to the slab and to each other. A star marks what is adsorbed. Energies are electronic, with no zero-point energy unless they say so. PET-MAD ran with D3 dispersion. The slab is Ir150, with its lowest 100 atoms held, in a cell of 1.61 nm² by 32.5 Å, with a dipole correction. Its k-mesh is 2×2 shifted for structures and 3×3 shifted for energies, which are extrapolated from a Gaussian smearing of 0.2 eV. Each energy had a search for lower electronic states. rev-vdW-DF2's also tested for a magnet, and the other methods have spin only where it found one. In a bond or a structure the slab's atoms are marked (s) and the layer's (l), and z is from the slab's highest atom under the layer alone. Atoms count as bonded within 1.22 times the sum of their covalent radii plus 0.1 Å, and hollows of different stacking aren't told apart. Wavenumbers are with the slab held still, so by the reduced mass the stretch of a bond to one of its atoms is too low, by up to about half where that atom is much the lighter. The layer is held still too, so the stretch of a heavy atom's bond to one of its light atoms can be several times too low. The layer serves as the surface. Its atoms stay near their places in the lowest arrangement found in which all touch the slab, and none of the slab's moves by over about 1.8 Å. Each energy is taken against that layer alone. Whatever the equation names is added to the whole layer. Whether such a layer would form, or last at a process's temperature, isn't tested here.", "the_layer_alone_in_rev-vdW-DF2": {"copies_by_their_bonds": {"B to 2 Ir": 13, "B to 3 Ir": 13, "B to 1 Ir": 10, "no bond to the slab": 1}, "contacts_of_bonding_length_between_copies": {"B–B": 57}}, "known_errors": ["Against 9 binding energies of H, O and small molecules on Ru, Rh and Ir, derived from measurements, the mean absolute error was 0.33 eV (29% of the mean size) in rev-vdW-DF2, 0.49 (43%) in r²SCAN+rVV10, 0.33 (29%) in optB88-vdW and 0.29 (25%) in RPBE. In rev-vdW-DF2, all of them were too strong. RPBE's error is mostly that of NH₃ and two alkanes, which it binds too weakly or not at all. In rev-vdW-DF2, 7 differences between them of over 0.2 eV (0.61 on average) were 25% off, and 100% had the right sign. So rev-vdW-DF2 missed our pass mark (0.2 eV and 25%, with differences under 50% off and 85% right in sign). Trends between faces are barely tested. No measured case had a halogen, a precursor or a large ligand, or was on Mo or a compound.", "In all 26 whole reactions that were checked against tabulated enthalpies (of metal halides, carbonyls and RuO₄), all four methods put the way from the gaseous precursor to the film too far uphill, by a mean 1.6 to 1.9 eV a molecule (47% to 57% of the mean size). Their spread doesn't show this error, and how it's shared among the steps is unknown.", "That check is of clean faces. Among spectators only two values were checked, water's binding among O on Ru and CO's barrier to burning among O on Rh (with 0.44 of a layer, against the measured 0.5), and the mean absolute error was 0.18 eV (20% of the mean size) in rev-vdW-DF2, 0.33 (37%) in r²SCAN+rVV10, 0.18 (21%) in optB88-vdW and 0.27 (30%) in RPBE. These are too few for a pass.", "A lower arrangement may exist. A fragment that is no step's reactant has seldom had such a start.", "Of 161 random states and tops on covered faces, a search twice as long from another seed found one lower by over 0.1 eV for 29 (18%), by 1.12 eV at most, and only a higher one for 25. It found one for 1 of the 2 that had none.", "In 14 random cases with no spin in the narrower cells, VASP's r²SCAN+rVV10 gave the saddles' heights over their two ends within 0.008 eV of this program's on average (1.0% of their mean size), and 0.04 eV at worst."], "search": "The learned potential PET-MAD relaxed 112 starts, and then 96 changes to the lowest. The starts brought the free molecule down onto the layer, and as that could bond its centre to the surface, 72 more were docked. Another learned potential relaxed the lowest again, with more starts. DFT relaxed 4 of the proposed structures.", "reaction": "Ir(C2H4)2(acac)(g) → Ir(C2H4)2(acac)*", "its_energy_eV": {"covered": {"rev-vdW-DF2": -2.72, "r²SCAN+rVV10": -2.94, "optB88-vdW": -2.75, "RPBE": -0.49, "range": "2.45 eV, 110% of their mean size (0.22 eV without RPBE)", "signs": "agree"}}, "in_rev-vdW-DF2": {"bonded": "Ir to 2 B; C to 1 B", "bonds_to_the_slab_Å": {"Ir1–B(l)": [2.15, 2.31], "C20–B(l)": [1.67]}, "own_bonds_Å": {"Ir1–C2": 2.16, "Ir1–C5": 2.18, "C2–C5": 1.42, "Ir1–C8": 2.18, "Ir1–C11": 2.15, "C8–C11": 1.4, "C14–C18": 1.5, "Ir1–O19": 2.35, "C18–O19": 1.24, "C18–C20": 1.49, "C20–C22": 1.48, "C22–C23": 1.49, "Ir1–O27": 2.08, "C22–O27": 1.25}, "bader_charge_e": 0.02, "bader_charges_e": {"Ir1": 0.62, "C2": -0.07, "C5": -0.13, "C8": -0.07, "C11": -0.08, "C14": -0.01, "C18": 0.91, "O19": -1.1, "C20": -0.44, "C22": 0.84, "C23": -0.0, "O27": -1.09}, "work_function_eV": {"the_layer_alone": 5.33, "with_it": 4.03}, "structure_Å": "Ir1 0.00 0.00 3.71; C2 1.34 -1.37 4.70; H3 1.10 -2.42 4.54; H4 2.35 -1.10 4.39; C5 0.66 -0.60 5.69; H6 1.19 0.23 6.18; H7 -0.12 -1.05 6.30; C8 -1.30 -1.74 3.91; H9 -1.00 -2.32 4.79; H10 -1.39 -2.34 3.00; C11 -2.04 -0.56 4.06; H12 -2.28 -0.18 5.06; H13 -2.70 -0.20 3.26; C14 -1.22 4.25 5.10; H15 -1.25 4.99 4.27; H16 -2.24 3.95 5.37; H17 -0.73 4.75 5.95; C18 -0.42 3.07 4.65; O19 -0.93 1.94 4.66; C20 0.94 3.36 4.13; H21 1.35 4.29 4.55; C22 1.98 2.30 4.08; C23 3.39 2.70 4.33; H24 3.63 3.63 3.77; H25 4.08 1.90 4.03; H26 3.52 2.93 5.40; O27 1.76 1.11 3.77; B(l) 0.25 -0.72 1.70; B(l) -0.60 0.83 1.64; B(l) 0.73 3.58 2.49"}, "notes": ["So that value says nothing of the layer's effect, and isn't given."], "run_times": ["a search for a fragment's layers with the learned potential PET-MAD (188 atoms): 7,810 s on 16 vCPUs (Intel Xeon).", "anneals by molecular dynamics, and relaxations with a learned potential, and not DFT (187 atoms): 65 s on one shared H100.", "relaxations with a learned potential, and not DFT, 2 runs (187 to 214 atoms): 2 to 29 s each on one shared H100.", "rev-vdW-DF2 relaxation of a slab in our DFT code, 8 runs (187 to 214 atoms): 374 to 1,396 s each on 16 vCPUs (AMD EPYC, Intel Xeon).", "a run of our DFT code that needed more memory, 2 runs (187 atoms): 269 to 384 s each on 16 vCPUs (AMD EPYC).", "rev-vdW-DF2 single point on a slab in our DFT code, with a search for lower electronic states, 3 runs (187 to 214 atoms): 719 to 2,586 s each on 32 vCPUs (AMD EPYC, Intel Xeon).", "a search for a fragment's poses with the learned potential PET-MAD (214 atoms): 4,104 s on 16 vCPUs (AMD EPYC).", "r²SCAN+rVV10 single point on a slab in our DFT code, with a search for lower electronic states (187 atoms): 989 s on 16 vCPUs (AMD EPYC).", "optB88-vdW single point on a slab in our DFT code, with a search for lower electronic states (187 atoms): 411 s on 16 vCPUs (AMD EPYC).", "RPBE single point on a slab in our DFT code, with a search for lower electronic states (187 atoms): 349 s on 16 vCPUs (AMD EPYC).", "rev-vdW-DF2 single point on a slab in our DFT code, with a search for lower electronic states (187 atoms): 112 s on 16 vCPUs (AMD EPYC).", "rev-vdW-DF2 force constants of an adsorbate by finite differences in our DFT code, 5 runs (214 atoms): 1,707 to 2,893 s each on 16 vCPUs (AMD EPYC, Intel Xeon).", "r²SCAN+rVV10 single point on a slab in our DFT code, with a search for lower electronic states (214 atoms): 419 s on 32 vCPUs (AMD EPYC).", "optB88-vdW single point on a slab in our DFT code, with a search for lower electronic states (214 atoms): 200 s on 32 vCPUs (Intel Xeon).", "RPBE single point on a slab in our DFT code, with a search for lower electronic states (214 atoms): 127 s on 32 vCPUs (AMD EPYC)."]}